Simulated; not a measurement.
{"formula": "Y4AuBiSe2", "space_group": "P2/m", "property": "Mössbauer parameters", "of": {"nucleus": "197Au"}, "method": {"name": "r²SCAN+rVV10", "program": "dft", "known_error": "Those of linear gold(I) were 11 to 38% too small, and those of square-planar gold(III) up to 1.9 mm/s off, most of all where the measured one is near zero."}, "notes": ["Spin–orbit coupling is left out, which can move the gradients at and beside Au and Bi. In our tests it moved some heavy elements' by next to nothing, and Bi's in Bi₂Se₃ by over half.", "The line was fitted to shifts from −1.47 to +2.45 mm/s, so one outside that range may be further off."], "structure": {"cell": {"a": 7.139, "b": 4.124, "c": 7.476, "beta": 108.49}, "sites": [["Y", "2m", 0.235, 0, 0.7377], ["Y", "2n", 0.2377, 0.5, 0.2538], ["Au", "1a", 0, 0, 0], ["Bi", "1e", 0.5, 0.5, 0], ["Se", "1f", 0, 0.5, 0.5], ["Se", "1g", 0.5, 0, 0.5]], "relaxed_in": "r²SCAN+rVV10", "starting_structure": "a calculated one from the Alexandria database"}, "values": {"sites": {"Au": {"isomer_shift_mm_per_s": null, "quadrupole_splitting_mm_per_s": -3.77, "Vzz_1e21_V_per_m2": -35.4, "asymmetry": 0.16, "Vzz_axis": "at 55° to its shortest bond (to Y)"}}}, "ground_state": {"method": "r²SCAN+rVV10", "program": "dft", "energy_above_hull_meV_per_atom": 79, "magnetic_order": "none"}, "notes_on_the_results": {"notes": ["The parameters are for atoms at rest. Velocities are for the γ ray of 77.3 keV. The splitting has the sign of eQVzz, for the ground level's tabulated quadrupole moment Q of +547 mb (Stone, IAEA, INDC(NDS)-0833, 2021).", "At Au the isomer shift comes out as +7.75 mm/s.", "By Löwdin's projections in the DFT code, Au's d orbitals hold 9.58 electrons, and dxy + dx²−y² − (dxz + dyz)/2 − dz² is +0.03, with z along the axis of Vzz. These counts move charge from anions to cations, so they compare only between sites with like neighbours, and to about 0.03 electron. A positive imbalance makes Vzz more positive, but uneven p orbitals, which aren't counted, often outweigh it.", "The isomer shift is against a source in Pt, from the density at the nucleus by a straight line that is fitted to the measured shifts of 12 sites. It misses those by nearly a fifth of their range, so the shift isn't given as a value."]}, "run_times": {"this_property": ["r²SCAN+rVV10 single point with electric field gradients (8 atoms, 1,936 k-points): 34 s on 16 vCPUs (Intel Xeon).", "r²SCAN+rVV10 single point with electric field gradients on a coarser k-mesh as a check (8 atoms, 936 k-points): 3.2 min on 4 vCPUs (Intel Xeon).", "r²SCAN+rVV10 single point (8 atoms, 420 k-points): 18 s on 16 vCPUs (AMD EPYC).", "Together these used 27 vCPU-minutes."]}}